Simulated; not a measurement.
{"formula": "Fr2ScF5", "space_group": "P4/mmm", "property": "refractive index and optical absorption", "method": {"name": "r²SCAN by independent particles, moved to HSE06's gap, without excitons, local fields, phonons or spin–orbit coupling", "program": "dft", "known_error": "In our tests on 54 crystals with direct gaps over 1.2 eV, it missed the refractive index measured below the gap by 3% on average, while Abbe numbers were about a quarter too high, and absorption near the edge was often only half the measured."}, "notes": ["The onsets rest on HSE06's gap, which is too narrow in such halides, and leave out excitons, which lower a real edge and so take back part of that error. In our tests on five, that gap lay from 1.5 eV under the measured edge of absorption to 0.3 above it.", "The remaining notes are on the crystal's structure and ground state.", "Nearly all the compounds of Fr from which the hull is built are copies of like elements' compounds, so a missing competing phase is likelier than usual.", "The gap of a halide in r²SCAN is typically 25 to 35% too narrow, by our tests."], "caution": "Some of these results are doubtful; see the notes after them.", "values": {"refractive_index_at_long_wavelengths": 1.49, "electronic_permittivity": 2.22, "refractive_index_at_589_nm": 1.5, "refractive_index_at_589_nm_by_polarisation": {"across c": 1.5, "along c": 1.49}, "birefringence_at_long_wavelengths": 0.011, "birefringence_at_589_nm": 0.012, "abbe_number": 75, "onset_of_direct_absorption_at_1_per_μm_eV": 7.99, "onset_above_band_gap_eV": 0.22, "onset_of_direct_absorption_at_10_per_μm_eV": 8.71, "direct_absorption_at_589_nm_per_μm": 0, "efficiency_of_an_ideal_solar_cell_0.5_μm_thick_by_direct_absorption_percent": 0.0}, "structure": {"cell": {"a": 6.839, "c": 4.153}, "sites": [["Fr", "2e", 0, 0.5, 0.5], ["Sc", "1a", 0, 0, 0], ["F", "1b", 0, 0, 0.5], ["F", "4j", 0.2065, 0.2065, 0]], "relaxed_in": "r²SCAN", "starting_structure": "a guess, made by putting other elements into another crystal's structure, with its cell estimated from like compounds, by learned potentials and a fit to DFT's volumes"}, "ground_state": {"method": "r²SCAN", "program": "dft", "energy_above_hull_meV_per_atom": 0, "magnetic_order": "none"}, "notes_on_the_results": {"notes": ["Every transition is moved up by 1.03 eV, which makes the least direct gap 7.93 eV, as in HSE06. The band gap in HSE06 is 7.77 eV, and without phonons nothing is absorbed between the two.", "The transition across r²SCAN's least direct gap, at Γ, is allowed: its Kane energy 2|p|²/m is 2.17 eV, as a mean over polarisations (3.3 across c and 0.00 along c). That is summed over the 3 transitions within about 0.03 eV of the lowest. Another strong transition lies only 0.11 eV higher, and isn't counted.", "Some polarisation reaches 1 per μm at 7.96 eV, and at 8.06 eV all of them do, a spread of 0.09 eV. By axis, it is first reached at 7.96 eV across c and 8.06 eV along c.", "Up to 15 eV, the mean ε₂, smoothed by 0.1 eV, has peaks of 2.1 at 9.0 eV, 3.0 at 11.8 eV and 2.7 at 14.0 eV.", "Spin–orbit coupling, which is left out, narrows the least direct gap by 0.41 eV, and may move the onsets by as much."]}, "run_times": {"this_property": ["HSE06 single point with band energies (8 atoms, 45 k-points, bands at 6 k-points): 9 s on 16 vCPUs (Intel Xeon).", "r²SCAN single point with independent-particle optics, 2 runs (8 atoms, 80 k-points): 10 s (1 k-point for the optics, 31 empty bands) and 94 s (47 empty bands, k·p interpolation between the k-points) on 4 vCPUs (AMD EPYC).", "Together these used 9.3 vCPU-minutes."]}}